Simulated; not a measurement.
{"material": "amorphous Zr₅₉Ta₄₁ oxide", "family": "amorphous high-κ oxides", "design": {"base": "Ta", "second": "Zr", "second_percent": 59, "third": null, "third_percent": 0, "fourth": null, "fourth_percent": 0, "nitrogen": 0}, "nominal_atomic_percent": {"O": 68.8, "Ta": 12.79, "Zr": 18.41}, "method": "One cell of this glass, which learned potentials quenched from the melt and DFT then relaxed. One cell's values scatter about the glass's. Springs kept the hot anions from pairing. So fast a quench leaves more disorder than a real glass has, and the composition may really crystallise or unmix. VASP then calculated the cells in r²SCAN+rVV10 at one k-point, without spin. A cell counts as relaxed if no force is over 0.15 eV/Å. A learned potential proposes how the ions follow a strain or a field, and directions in which it slides are pinned. That can leave one cell's modulus a fifth too high. The moduli are Voigt's averages, an upper bound. Neighbours are counted within 1.32 times the cation's usual distance to its three nearest anions, and their means are over the cations. The mean bond length averages each kind of bond's median. The formation energy is from the elements' crystals and molecules, whose runs had their own cutoff and k-meshes, with no correction. The electrons' responses are plain r²SCAN's. The spectrum is of independent electrons on a finer mesh, with the empty bands raised by HSE06's shift. Tauc's line is fitted where α is 30,000 to 200,000 per cm, and no gap is given where it ends well below the cells' lowest transitions. The index is at 633 nm, from ε∞ in a finite field, with that spectrum's dispersion.", "check_against_measurements": {"summary": "Against measurements on dense films and bulk glasses of oxides and oxynitrides, this method's mean error, and its root-mean-square error in a change, were: density 1% low and 5% (45 cases); Young's modulus 18% low and 21% (29 cases); index 1% high and 3% (34 cases); dielectric constant κ 3% low and 37% (76 cases); Tauc gap 13% low and 23% (31 cases, and 1 with no value). Over amorphous materials of all sorts, they were 1% high and 2% for 50 bond lengths, and 1% high and 13% for 53 coordination numbers. No formation energy or thermal conductivity was compared.", "properties": {"density": {"bar": "met", "least_change_taken_as_resolved": "12%"}, "Young's modulus": {"bar": "missed, with an error in a change of 21% (23% among films), against a bar of 11% and 64% for predicting no change", "least_change_taken_as_resolved": "26%"}, "refractive index": {"bar": "missed, with an error in a change of 4.1% among films, against a bar of 3.5% and 19% for predicting no change", "least_change_taken_as_resolved": "7%"}, "dielectric constant κ": {"bar": "missed, with an error in a change of 37% (45% among films), against a bar of 15% and 90% for predicting no change", "least_change_taken_as_resolved": "57%"}, "Tauc gap": {"bar": "missed, with an error in a change of 23%, against a bar of 9% and 39% for predicting no change", "least_change_taken_as_resolved": "26%"}, "mean bond length": {"bar": "missed, with an error in a change of 2.7% among films, against a bar of 2% and 22% for predicting no change", "least_change_taken_as_resolved": "4%"}, "mean coordination number": {"bar": "missed, with an error in a change of 13% (15% among films), against a bar of 10% and 69% for predicting no change", "least_change_taken_as_resolved": "17%"}}}, "known_limit": "In the comparison with measurements, five of nine films with much La or Zr had a calculated κ of 1.6 to 1.8 times the measured one, though two of LaLuO₃ had a third too little. So a rise in κ that comes from adding either may not be real.", "atoms_in_the_cell": {"O": 66, "Ta": 12, "Zr": 18}, "density_g_per_cm3": 6.571, "youngs_modulus_gpa": 115.436, "mean_coordination": 6.3, "mean_bond_length_angstrom": 2.08, "formation_energy_ev_per_atom": -3.385, "static_dielectric_constant": 19.585, "refractive_index": 2.158, "tauc_gap_ev": 4.94, "bulk_modulus_gpa": 76.364, "shear_modulus_gpa": 46.246, "electronic_dielectric_constant": 4.484, "hse06_gap_between_levels_at_gamma_ev": 4.787, "failures": [], "structure_from_the_learned_potential": {"cubic_cell_side_angstrom": 10.778, "positions_angstrom": {"O": [[4.459, 1.392, 2.585], [3.753, 1.097, 0.03], [6.626, 3.272, 4.966], [9.976, 8.341, 0.174], [2.332, 9.216, 6.202], [10.151, 2.991, 4.812], [9.772, 1.25, 7.142], [1.287, 6.926, 1.39], [2.427, 9.356, 1.121], [7.702, 2.728, 7.951], [6.931, 5.957, 4.27], [0.775, 6.722, 6.391], [4.639, 10.006, 5.697], [2.616, 7.766, 3.652], [4.655, 6.155, 1.964], [1.806, 4.153, 1.542], [1.802, 3.86, 6.345], [1.705, 1.574, 1.479], [1.161, 0.62, 3.998], [1.642, 4.948, 4.156], [8.073, 7.927, 2.459], [0.196, 9.396, 7.69], [7.146, 5.271, 1.97], [9.947, 2.552, 10.633], [3.388, 7.134, 7.121], [6.884, 2.731, 0.16], [1.375, 1.049, 6.527], [9.33, 10.727, 9.25], [9.831, 5.716, 3.7], [7.951, 9.658, 7.403], [6.767, 0.89, 6.386], [4.429, 3.516, 0.476], [7.581, 8.431, 9.815], [5.95, 7.627, 6.547], [9.827, 0.515, 2.006], [4.165, 2.151, 5.351], [8.702, 6.874, 7.625], [7.537, 10.663, 1.237], [8.128, 8.264, 5.136], [8.711, 5.001, 5.769], [6.74, 0.525, 9.47], [1.548, 2.296, 8.947], [0.564, 4.696, 9.892], [7.344, 2.361, 2.831], [6.671, 5.202, 7.211], [0.954, 10.238, 10.309], [4.634, 1.578, 7.878], [5.9, 8.409, 1.302], [2.619, 10.714, 8.456], [9.474, 3.397, 2.196], [5.497, 8.139, 3.999], [3.68, 3.745, 3.207], [7.947, 5.043, 9.901], [5.453, 3.841, 8.914], [3.929, 5.863, 4.658], [9.856, 5.592, 0.936], [9.325, 0.079, 4.716], [4.386, 4.375, 6.606], [4.839, 9.575, 9.903], [2.959, 5.046, 8.718], [0.348, 7.311, 9.032], [6.817, 10.531, 3.915], [5.406, 6.315, 9.887], [10.523, 8.959, 2.844], [10.467, 4.364, 7.516], [2.517, 8.296, 9.41]], "Ta": [[8.049, 0.729, 7.977], [3.275, 4.116, 5.083], [7.545, 6.673, 5.984], [3.288, 2.605, 1.678], [6.55, 9.548, 10.771], [1.453, 4.038, 8.389], [10.644, 1.25, 5.269], [1.045, 8.124, 10.721], [3.092, 10.17, 10.236], [6.193, 7.032, 2.665], [1.612, 7.965, 7.488], [0.015, 4.011, 0.808]], "Zr": [[3.348, 0.511, 6.605], [6.661, 9.603, 5.755], [0.943, 10.635, 2.19], [8.483, 1.901, 1.104], [9.344, 8.489, 8.786], [9.896, 7.064, 2.236], [5.876, 3.009, 6.866], [5.887, 1.56, 3.964], [2.757, 6.013, 2.731], [6.23, 4.826, 0.132], [3.804, 7.973, 5.219], [8.638, 9.91, 3.005], [8.518, 4.686, 8.12], [4.761, 5.869, 8.113], [0.494, 0.534, 8.522], [0.053, 4.968, 5.48], [5.281, 2.073, 9.816], [8.105, 4.215, 3.683]]}}, "structure_relaxed_by_dft": {"cubic_cell_side_angstrom": 10.716, "positions_angstrom": {"O": [[4.356, 1.32, 2.614], [3.733, 1.068, 0.068], [6.587, 3.25, 4.938], [9.909, 8.224, 0.175], [2.291, 9.227, 6.118], [10.073, 2.968, 4.769], [9.703, 1.285, 7.135], [1.28, 6.858, 1.363], [2.447, 9.283, 1.121], [7.622, 2.721, 7.963], [6.877, 5.902, 4.253], [0.769, 6.714, 6.3], [4.612, 9.987, 5.63], [2.583, 7.756, 3.549], [4.67, 6.074, 1.881], [1.859, 4.157, 1.518], [1.797, 3.843, 6.306], [1.585, 1.624, 1.446], [1.204, 0.641, 4.002], [1.645, 4.927, 4.103], [8.023, 7.852, 2.422], [0.187, 9.386, 7.649], [7.137, 5.246, 1.962], [9.893, 2.455, 10.515], [3.374, 7.158, 7.018], [6.842, 2.757, 0.159], [1.351, 1.091, 6.542], [9.261, 10.668, 9.241], [9.762, 5.656, 3.678], [7.916, 9.598, 7.377], [6.725, 0.891, 6.36], [4.381, 3.489, 0.473], [7.536, 8.319, 9.78], [5.951, 7.587, 6.564], [9.778, 0.482, 2.033], [4.132, 2.167, 5.336], [8.678, 6.827, 7.575], [7.504, 10.559, 1.24], [8.101, 8.217, 5.078], [8.656, 4.946, 5.752], [6.703, 0.523, 9.459], [1.598, 2.309, 8.936], [0.551, 4.66, 9.86], [7.259, 2.318, 2.79], [6.643, 5.173, 7.183], [0.946, 10.136, 10.282], [4.6, 1.591, 7.85], [5.81, 8.383, 1.317], [2.581, 10.653, 8.422], [9.433, 3.281, 2.167], [5.503, 8.103, 4.001], [3.694, 3.705, 3.182], [7.879, 5.072, 9.875], [5.387, 3.877, 8.886], [3.916, 5.868, 4.576], [9.809, 5.449, 0.958], [9.297, 0.032, 4.742], [4.362, 4.403, 6.565], [4.832, 9.497, 9.751], [2.922, 5.127, 8.651], [0.349, 7.268, 8.941], [6.798, 10.462, 3.902], [5.352, 6.358, 9.834], [10.491, 8.869, 2.822], [10.416, 4.359, 7.478], [2.524, 8.221, 9.329]], "Ta": [[7.989, 0.743, 7.954], [3.265, 4.118, 5.039], [7.524, 6.624, 5.942], [3.241, 2.556, 1.662], [6.505, 9.466, 10.699], [1.458, 4.049, 8.347], [10.586, 1.246, 5.263], [1.048, 8.066, 10.641], [3.104, 10.074, 10.171], [6.18, 6.982, 2.652], [1.599, 7.956, 7.415], [0.053, 3.871, 0.813]], "Zr": [[3.314, 0.529, 6.566], [6.625, 9.535, 5.741], [0.953, 10.544, 2.215], [8.405, 1.825, 1.059], [9.28, 8.442, 8.731], [9.85, 6.969, 2.18], [5.831, 3.026, 6.831], [5.833, 1.529, 3.956], [2.767, 5.957, 2.659], [6.142, 4.846, 0.146], [3.745, 7.982, 5.108], [8.595, 9.818, 3.023], [8.476, 4.671, 8.115], [4.747, 5.918, 8.043], [0.477, 0.58, 8.532], [0.052, 4.948, 5.44], [5.242, 2.093, 9.771], [8.055, 4.155, 3.654]]}}, "run_times": ["melt and quench on the learned potential PET-MAD-S 1.6 (with VASP's single points, to correct its pressure), 6 runs (96 to 103 atoms): 2,937 to 6,650 s each on 4 vCPUs (AMD EPYC, Intel Xeon).", "r²SCAN+rVV10 relaxation in VASP, 6 runs (96 to 103 atoms): 240 to 2,525 s each on 16 vCPUs (AMD EPYC, Intel Xeon).", "r²SCAN response to a field in VASP, 4 runs (96 to 103 atoms): 1,001 to 2,463 s each on 16 vCPUs (AMD EPYC, Intel Xeon).", "r²SCAN+rVV10 force constants in VASP, 4 runs (96 to 103 atoms): 382 to 660 s each on 16 vCPUs (AMD EPYC, Intel Xeon).", "r²SCAN+rVV10 elastic constants in VASP, 6 runs (96 to 103 atoms): 502 to 1,195 s each on 16 vCPUs (AMD EPYC, Intel Xeon).", "HSE06 levels in VASP, 4 runs (96 to 103 atoms): 176 to 323 s each on 16 vCPUs (AMD EPYC, Intel Xeon).", "r²SCAN optical spectrum in VASP, 4 runs (96 to 103 atoms): 475 to 921 s each on 16 vCPUs (AMD EPYC, Intel Xeon)."]}